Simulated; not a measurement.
{"material": "amorphous Ta₀.₇La₀.₃O₂.₂ on monolayer MoSe₂", "family": "amorphous insulators on monolayer channels", "design": {"channel": "MoSe2", "host": "Ta", "guest": "La", "share": 0.3, "nitrogen": 0}, "what": "one periodic stack of amorphous Ta₀.₇La₀.₃O₂.₂ and monolayer MoSe₂, with two interfaces", "formula": "La11Mo12Ta25H8O83Se24", "method": "A stack is periodic, with one perfect trigonal prismatic sheet of 12 formula units between the two faces of a film of the insulator. The film was melted and quenched alone by the learned potential PET-MAD, with every mass set to 25 u, and four hydrogens on each face, which extra anions balance (two H₂O in an oxide). Restraints kept it within 21 Å, the anions apart, and each hydrogen on an anion near its face. That potential, with D3's dispersion, laid the sheet on the film and set the stack's height. Then r²SCAN+rVV10 relaxed its atoms for up to about eight steps at Γ, and r²SCAN at one other k-point lined up the sheet and the film's middle by the potentials at their atoms. The insulator's edges are medians over 6 cells of the glass alone, which PET-MAD quenched and r²SCAN relaxed. They are from PBE0 with 1/ε∞ of exact exchange, in one snapshot of PET-MAD's zero-point and 300 K vibrations. The sheet is cut from the 2H crystal, as r²SCAN+rVV10 relaxes that. Its edges are the free sheet's in HSE06, each moved as spin–orbit coupling moves r²SCAN's. The code is our DFT code, but for the crystal, the spin–orbit shifts and the glass's ε∞, which are VASP's.", "check_against_measurements": {"summary": "This method failed its check, against 20 barriers for holes by photoemission on MoS₂ and WS₂ of one or more layers. A change of insulator was 1.31 eV off (root mean square), where 0.5 was allowed and predicting no change gives 1.28. The values were 1.0 eV off, and the worst, one each of TiO₂ and ZnO, 2.5 eV. Three changes of channel on silica were 0.95 eV off, against 0.57. Six conduction edges by internal photoemission were from 0.4 eV too low to 1.4 eV too high. These figures are from before hydrogen was tethered to the anions in the melt. The channel's gap, which the barrier for electrons subtracts, is unchecked, as are the density, the permittivity and the bonds.", "properties": {}}, "caveats": ["The barriers rest on the dipoles of the film's faces, which the potential and the assumed amount of hydrogen set, and the standard errors leave that out. The potential feels no long-range field, and nothing keeps a film unpolarised. So a stack's barriers are for the film's middle, between faces whose own can differ by 2 eV. An insulator that is grown on a sheet may meet it quite differently, and its screening of the sheet's gap isn't included.", "A stack has a gap if r²SCAN gives it over 0.3 eV at its one k-point. The others are averaged in, and the mean is unsound if they are the majority.", "By our own rule, a cell is partly crystallised if its cations' strongest Bragg peak is over half a perfect crystal's. Glassy ones have 0.15 to 0.4 of it, and some lie between.", "The hybrid's gaps of these glasses can miss those of real films by about 2 eV either way. Silica's is 9.9 eV against a measured 8.9 (Afanas'ev and Stesmans, 2000).", "The quick quench leaves defects in some films, such as molecules of water, or silicon with under four anions."], "this_stack": {"electron_barrier_ev": 1.865, "hole_barrier_ev": 2.066, "r2scan_gap_at_one_k_point_ev": 2.003}, "mean_of_all_stacks": {"electron_barrier_ev": 1.493, "hole_barrier_ev": 2.435, "percent_with_a_gap": 100.0}, "partly_crystallised": false, "strongest_bragg_peak_of_the_cations": 0.227, "closest_pair_across_without_hydrogen": {"atoms": "Se–O", "angstrom": 3.05}, "hydrogens_on_no_anion": 0, "oxygens_with_two_or_more_hydrogens": 1, "quench_ps": 14.7, "structure_from_learned_potential": {"lattice_angstrom": [[11.46, 0.0, 0.0], [-5.73, 9.924, 0.0], [0.0, 0.0, 25.722]], "sites_fractional": [["Mo", 0.159, 0.6687, 0.0646], ["Se", 0.8254, 0.3358, 1.0], ["Se", 0.8254, 0.3363, 0.128], ["Mo", 0.3253, 0.0019, 0.0641], ["Se", 0.992, 0.6685, 0.0003], ["Se", 0.9917, 0.6692, 0.1287], ["Mo", 0.1583, 0.1699, 0.065], ["Se", 0.8249, 0.8352, 0.9997], ["Se", 0.8246, 0.835, 0.1282], ["Mo", 0.3254, 0.5028, 0.0647], ["Se", 0.9924, 0.1698, 0.0], ["Se", 0.9911, 0.1693, 0.1287], ["Mo", 0.4917, 0.8343, 0.0643], ["Se", 0.1592, 0.5027, 0.0], ["Se", 0.1585, 0.5026, 0.129], ["Mo", 0.4923, 0.3363, 0.0643], ["Se", 0.1579, 0.0045, 0.0006], ["Se", 0.1587, 0.002, 0.1287], ["Mo", 0.658, 0.6685, 0.0641], ["Se", 0.3246, 0.3358, 0.0007], ["Se", 0.326, 0.3364, 0.129], ["Mo", 0.8257, 0.0021, 0.064], ["Se", 0.4914, 0.6681, 0.9999], ["Se", 0.4921, 0.6687, 0.1289], ["Mo", 0.6589, 0.169, 0.064], ["Se", 0.3264, 0.8353, 0.0004], ["Se", 0.3252, 0.8358, 0.1287], ["Mo", 0.8249, 0.5025, 0.0643], ["Se", 0.4921, 0.1693, 0.9999], ["Se", 0.4914, 0.1686, 0.1282], ["Mo", 0.9914, 0.8355, 0.0643], ["Se", 0.6584, 0.502, 0.9998], ["Se", 0.6584, 0.5026, 0.1286], ["Mo", 0.9922, 0.3364, 0.0644], ["Se", 0.6585, 0.0019, 0.9998], ["Se", 0.6585, 0.001, 0.1278], ["O", 0.4428, 0.0578, 0.6043], ["O", 0.2923, 0.2278, 0.4821], ["O", 0.9145, 0.726, 0.8741], ["La", 0.6706, 0.1435, 0.3294], ["O", 0.7701, 0.7987, 0.5962], ["O", 0.9509, 0.3615, 0.5235], ["O", 0.1091, 0.6081, 0.483], ["O", 0.6185, 0.9403, 0.4533], ["Ta", 0.0018, 0.2342, 0.3405], ["Ta", 0.1741, 0.5785, 0.7637], ["O", 0.5404, 0.8935, 0.7771], ["O", 0.9307, 0.5766, 0.3715], ["O", 0.6618, 0.8371, 0.6861], ["O", 0.2195, 0.4413, 0.4376], ["O", 0.4468, 0.2062, 0.7684], ["O", 0.6757, 0.1649, 0.2335], ["O", 0.5394, 0.3683, 0.4194], ["Ta", 0.8848, 0.0344, 0.8108], ["O", 0.9835, 0.9873, 0.2364], ["O", 0.7953, 0.1268, 0.8174], ["La", 0.2459, 0.619, 0.6343], ["O", 0.7444, 0.7907, 0.4839], ["Ta", 0.4797, 0.8977, 0.7054], ["O", 0.5956, 0.0873, 0.6947], ["O", 0.3548, 0.6879, 0.728], ["O", 0.3722, 0.7428, 0.4707], ["Ta", 0.93, 0.5189, 0.504], ["O", 0.9519, 0.9908, 0.8716], ["La", 0.6653, 0.2232, 0.7821], ["O", 0.235, 0.2047, 0.7051], ["O", 0.7938, 0.3773, 0.4559], ["O", 0.0856, 0.6443, 0.271], ["O", 0.4719, 0.5824, 0.6167], ["O", 0.3125, 0.6133, 0.8199], ["O", 0.8938, 0.2124, 0.2852], ["Ta", 0.2803, 0.0827, 0.336], ["O", 0.8426, 0.6588, 0.7575], ["La", 0.7956, 0.155, 0.4773], ["O", 0.144, 0.2363, 0.5769], ["O", 0.2581, 0.4354, 0.6824], ["La", 0.3818, 0.4517, 0.37], ["O", 0.6693, 0.3441, 0.7026], ["La", 0.9749, 0.9934, 0.5998], ["O", 0.4975, 0.6267, 0.3106], ["O", 0.0331, 0.0854, 0.3421], ["Ta", 0.9212, 0.915, 0.3043], ["O", 0.3611, 0.3717, 0.7969], ["O", 0.4698, 0.3009, 0.6351], ["O", 0.0289, 0.1295, 0.7671], ["O", 0.5333, 0.3076, 0.527], ["O", 0.23, 0.7837, 0.578], ["O", 0.6983, 0.6045, 0.6743], ["O", 0.2026, 0.4776, 0.557], ["Ta", 0.0168, 0.2981, 0.5834], ["O", 0.0833, 0.3919, 0.7596], ["O", 0.9949, 0.1921, 0.658], ["Ta", 0.12, 0.2757, 0.7103], ["O", 0.574, 0.7332, 0.8628], ["O", 0.1764, 0.9825, 0.6261], ["O", 0.9373, 0.8794, 0.6891], ["Ta", 0.074, 0.9182, 0.8636], ["O", 0.7466, 0.8816, 0.2851], ["La", 0.377, 0.3771, 0.5632], ["O", 0.5631, 0.1433, 0.4352], ["Ta", 0.4617, 0.2164, 0.4679], ["Ta", 0.3904, 0.2502, 0.8318], ["O", 0.7791, 0.8671, 0.7815], ["O", 0.0756, 0.6227, 0.8117], ["O", 0.8574, 0.6195, 0.4663], ["Ta", 0.5605, 0.7684, 0.4806], ["Ta", 0.6008, 0.7631, 0.615], ["Ta", 0.0494, 0.7197, 0.3294], ["O", 0.4325, 0.5735, 0.5038], ["O", 0.4274, 0.0637, 0.3275], ["O", 0.5416, 0.6933, 0.4087], ["La", 0.1754, 0.9838, 0.7171], ["O", 0.8715, 0.1277, 0.565], ["Ta", 0.5755, 0.2166, 0.6437], ["Ta", 0.9092, 0.6215, 0.8166], ["O", 0.3291, 0.2551, 0.3201], ["O", 0.7248, 0.3053, 0.6053], ["O", 0.2028, 0.7913, 0.3686], ["Ta", 0.7667, 0.7575, 0.7154], ["O", 0.1811, 0.8639, 0.9019], ["O", 0.9134, 0.5737, 0.5685], ["O", 0.4643, 0.8234, 0.6386], ["O", 0.3467, 0.0225, 0.4999], ["O", 0.8041, 0.862, 0.3755], ["O", 0.7158, 0.6081, 0.3872], ["O", 0.108, 0.9643, 0.5315], ["O", 0.5455, 0.9011, 0.3457], ["Ta", 0.833, 0.758, 0.431], ["O", 0.0202, 0.8807, 0.4268], ["O", 0.1218, 0.9282, 0.308], ["Ta", 0.2516, 0.5576, 0.489], ["O", 0.2739, 0.0761, 0.4093], ["La", 0.8661, 0.511, 0.6548], ["O", 0.3272, 0.9062, 0.7115], ["O", 0.0044, 0.1, 0.4685], ["Ta", 0.7395, 0.4556, 0.3998], ["O", 0.575, 0.8286, 0.5508], ["O", 0.0141, 0.4244, 0.6308], ["La", 0.4718, 0.415, 0.7118], ["Ta", 0.4902, 0.7139, 0.7969], ["La", 0.3973, 0.9164, 0.4168], ["O", 0.4754, 0.3717, 0.8906], ["O", 0.1642, 0.3877, 0.3369], ["O", 0.8705, 0.2086, 0.3908], ["O", 0.7905, 0.4423, 0.8226], ["O", 0.0977, 0.6162, 0.7058], ["O", 0.0713, 0.8653, 0.7971], ["O", 0.2242, 0.0984, 0.8525], ["Ta", 0.6138, 0.7855, 0.3419], ["Ta", 0.2731, 0.9568, 0.5707], ["O", 0.7018, 0.3521, 0.3424], ["O", 0.5665, 0.6335, 0.7574], ["Ta", 0.1303, 0.0515, 0.4674], ["O", 0.5312, 0.1961, 0.8576], ["O", 0.8934, 0.7394, 0.3068], ["H", 0.7684, 0.1854, 0.2284], ["H", 0.6236, 0.1116, 0.2041], ["H", 0.9312, 0.0133, 0.2151], ["H", 0.0201, 0.591, 0.245], ["H", 0.4637, 0.4491, 0.8932], ["H", 0.6631, 0.7496, 0.8694], ["H", 0.1472, 0.7758, 0.9169], ["H", 0.5726, 0.2355, 0.8905]]}, "structure_after_r2scan": {"lattice_angstrom": [[11.46, 0.0, 0.0], [-5.73, 9.924, 0.0], [0.0, 0.0, 25.722]], "sites_fractional": [["Mo", 0.1207, 0.642, 0.0634], ["Se", 0.7876, 0.3099, 0.9976], ["Se", 0.7877, 0.3106, 0.1264], ["Mo", 0.2879, 0.9756, 0.0623], ["Se", 0.9557, 0.6429, 0.9981], ["Se", 0.9539, 0.6427, 0.1278], ["Mo", 0.1206, 0.1428, 0.0632], ["Se", 0.7872, 0.8085, 0.998], ["Se", 0.7878, 0.8091, 0.1274], ["Mo", 0.2875, 0.4754, 0.0633], ["Se", 0.9544, 0.1428, 0.998], ["Se", 0.9534, 0.1429, 0.1272], ["Mo", 0.4539, 0.8072, 0.0631], ["Se", 0.1215, 0.4762, 0.9984], ["Se", 0.1201, 0.4749, 0.1278], ["Mo", 0.4543, 0.3092, 0.0627], ["Se", 0.1202, 0.9769, 0.9986], ["Se", 0.1217, 0.9755, 0.1273], ["Mo", 0.6207, 0.6423, 0.0629], ["Se", 0.287, 0.3091, 0.9985], ["Se", 0.2879, 0.3087, 0.1278], ["Mo", 0.788, 0.9756, 0.0624], ["Se", 0.4535, 0.641, 0.9982], ["Se", 0.4543, 0.6415, 0.128], ["Mo", 0.6208, 0.1429, 0.0622], ["Se", 0.2885, 0.8071, 0.9991], ["Se", 0.2878, 0.8094, 0.1277], ["Mo", 0.7881, 0.477, 0.0625], ["Se", 0.454, 0.1429, 0.9976], ["Se", 0.4542, 0.1421, 0.127], ["Mo", 0.9541, 0.8089, 0.0628], ["Se", 0.6211, 0.4763, 0.9981], ["Se", 0.6211, 0.4758, 0.1274], ["Mo", 0.954, 0.3094, 0.0624], ["Se", 0.6203, 0.9746, 0.998], ["Se", 0.6206, 0.9748, 0.1263], ["O", 0.4608, 0.0741, 0.6067], ["O", 0.3082, 0.2375, 0.4819], ["O", 0.9358, 0.7293, 0.871], ["La", 0.6796, 0.1476, 0.3308], ["O", 0.7842, 0.8295, 0.5965], ["O", 0.9698, 0.3728, 0.5212], ["O", 0.1238, 0.6192, 0.4814], ["O", 0.6207, 0.9399, 0.4682], ["Ta", 0.0141, 0.2436, 0.3423], ["Ta", 0.184, 0.5661, 0.7547], ["O", 0.5518, 0.9083, 0.7783], ["O", 0.9493, 0.5857, 0.3691], ["O", 0.6809, 0.8605, 0.6929], ["O", 0.2037, 0.4267, 0.4345], ["O", 0.4539, 0.2154, 0.7626], ["O", 0.6765, 0.146, 0.2335], ["O", 0.5568, 0.3769, 0.4189], ["Ta", 0.8953, 0.0459, 0.8185], ["O", 0.9846, 1.0, 0.237], ["O", 0.8025, 0.1336, 0.8264], ["La", 0.2731, 0.6369, 0.6307], ["O", 0.7527, 0.7888, 0.4863], ["Ta", 0.5026, 0.9127, 0.7053], ["O", 0.6176, 0.1058, 0.6964], ["O", 0.3798, 0.7083, 0.7263], ["O", 0.3805, 0.73, 0.4643], ["Ta", 0.9445, 0.5281, 0.5024], ["O", 0.9717, 1.0, 0.8755], ["La", 0.6817, 0.2346, 0.7825], ["O", 0.2342, 0.2236, 0.7008], ["O", 0.8069, 0.3853, 0.4555], ["O", 0.1052, 0.6602, 0.2686], ["O", 0.4584, 0.5693, 0.6277], ["O", 0.3103, 0.6047, 0.8142], ["O", 0.9029, 0.2144, 0.2875], ["Ta", 0.2914, 0.0848, 0.3379], ["O", 0.8468, 0.6563, 0.7504], ["La", 0.8056, 0.1613, 0.4782], ["O", 0.1606, 0.2489, 0.5817], ["O", 0.2461, 0.4617, 0.7028], ["La", 0.3884, 0.457, 0.3716], ["O", 0.698, 0.3646, 0.7028], ["La", 0.9925, 0.0095, 0.6049], ["O", 0.4994, 0.6348, 0.3135], ["O", 0.0442, 0.0944, 0.3443], ["Ta", 0.9324, 0.926, 0.3051], ["O", 0.3579, 0.3744, 0.7929], ["O", 0.4889, 0.3175, 0.6375], ["O", 0.0317, 0.1377, 0.7705], ["O", 0.5492, 0.3179, 0.5262], ["O", 0.2511, 0.7991, 0.5788], ["O", 0.6909, 0.6464, 0.6697], ["O", 0.2172, 0.4841, 0.5556], ["Ta", 0.0322, 0.3095, 0.582], ["O", 0.0466, 0.3809, 0.7599], ["O", 0.9949, 0.2053, 0.6586], ["Ta", 0.1066, 0.2763, 0.7151], ["O", 0.5599, 0.7445, 0.8656], ["O", 0.1924, 0.992, 0.6303], ["O", 0.9514, 0.8994, 0.6945], ["Ta", 0.0832, 0.9182, 0.8598], ["O", 0.7527, 0.8868, 0.2874], ["La", 0.393, 0.3874, 0.5616], ["O", 0.5743, 0.1472, 0.4343], ["Ta", 0.4764, 0.2254, 0.4673], ["Ta", 0.3945, 0.2565, 0.8266], ["O", 0.794, 0.8782, 0.7882], ["O", 0.0859, 0.6247, 0.8013], ["O", 0.8714, 0.6268, 0.4638], ["Ta", 0.567, 0.7612, 0.4843], ["Ta", 0.6163, 0.7526, 0.6265], ["Ta", 0.0632, 0.7303, 0.3272], ["O", 0.4298, 0.5531, 0.495], ["O", 0.4401, 0.0698, 0.3275], ["O", 0.5667, 0.6987, 0.4107], ["La", 0.2097, 0.0116, 0.721], ["O", 0.8873, 0.14, 0.5638], ["Ta", 0.5967, 0.2346, 0.6462], ["Ta", 0.9266, 0.6294, 0.8104], ["O", 0.34, 0.2586, 0.3247], ["O", 0.7418, 0.3165, 0.6052], ["O", 0.2167, 0.8158, 0.367], ["Ta", 0.7855, 0.7795, 0.7225], ["O", 0.2067, 0.8885, 0.8989], ["O", 0.9267, 0.5834, 0.5667], ["O", 0.4953, 0.8358, 0.6386], ["O", 0.3645, 0.0342, 0.5027], ["O", 0.8192, 0.8732, 0.3766], ["O", 0.7341, 0.6177, 0.3847], ["O", 0.1275, 0.9811, 0.5352], ["O", 0.5602, 0.9102, 0.3545], ["Ta", 0.8424, 0.7654, 0.4314], ["O", 0.0309, 0.8889, 0.4306], ["O", 0.1323, 0.9414, 0.3055], ["Ta", 0.2527, 0.5491, 0.4852], ["O", 0.2871, 0.08, 0.4116], ["La", 0.8929, 0.5226, 0.654], ["O", 0.3494, 0.9227, 0.7077], ["O", 0.0196, 0.1105, 0.4702], ["Ta", 0.7559, 0.4654, 0.3986], ["O", 0.5554, 0.7676, 0.5563], ["O", 0.0326, 0.4389, 0.6279], ["La", 0.4671, 0.4342, 0.7092], ["Ta", 0.4911, 0.7227, 0.7965], ["La", 0.403, 0.9194, 0.4219], ["O", 0.4652, 0.3753, 0.8874], ["O", 0.1763, 0.3964, 0.3332], ["O", 0.8794, 0.2154, 0.392], ["O", 0.8072, 0.4518, 0.8199], ["O", 0.1199, 0.6275, 0.6993], ["O", 0.0739, 0.8614, 0.7926], ["O", 0.2285, 0.0979, 0.839], ["Ta", 0.6238, 0.7917, 0.3443], ["Ta", 0.2912, 0.972, 0.5739], ["O", 0.7194, 0.3604, 0.3416], ["O", 0.5802, 0.6461, 0.7629], ["Ta", 0.1434, 0.0597, 0.4695], ["O", 0.5386, 0.2113, 0.8542], ["O", 0.9077, 0.7515, 0.3077], ["H", 0.7712, 0.1734, 0.2287], ["H", 0.6258, 0.0787, 0.2073], ["H", 0.9305, 0.03, 0.219], ["H", 0.0559, 0.5717, 0.2535], ["H", 0.4446, 0.4472, 0.889], ["H", 0.6425, 0.7538, 0.879], ["H", 0.1948, 0.8013, 0.9074], ["H", 0.5722, 0.2466, 0.8885]]}, "definitions": "The barrier for holes is the channel's valence edge less the insulator's, and that for electrons is the insulator's conduction edge less the channel's. By our own rule, the glass's valence edge passes over one filled level for every 20 anions, which in oxides usually puts it 0.2 to 0.7 eV under the highest, and with nitrogen can put it further. Its conduction edge passes over up to as many empty levels that are spread over fewer than ten atoms.", "run_times": ["r²SCAN and HSE06 on the channel in our DFT code, 2 runs (3 to 12 atoms): 10 to 58 s each on 16 vCPUs (AMD EPYC).", "melt, quench and vibrations of the glass with PET-MAD, 6 runs (96 atoms): 793 to 2,011 s each on 4 vCPUs (AMD EPYC, Intel Xeon).", "r²SCAN relaxation of the glass in our DFT code, 6 runs (96 atoms): 142 to 574 s each on 16 vCPUs (AMD EPYC, Intel Xeon).", "levels of the glass in our DFT code, once with HSE06 and twice with dielectric-dependent PBE0, 6 runs (96 atoms): 222 to 411 s each on 16 vCPUs (AMD EPYC, Intel Xeon).", "melt and quench of the film with PET-MAD, 16 runs (127 atoms): 1,519 to 6,025 s each on 4 vCPUs (AMD EPYC).", "relaxation of the sheet on the film with PET-MAD and D3, 16 runs (163 atoms): 392 to 1,162 s each on 4 vCPUs (AMD EPYC).", "r²SCAN+rVV10 relaxation of the stack in our DFT code, 16 runs (163 atoms): 99 to 319 s each on 16 vCPUs (AMD EPYC, Intel Xeon)."]}